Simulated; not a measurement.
{"material": "amorphous SiO₂/largely crystalline HfO₂ with an oxide layer of 50% La and 50% Lu, at 10.9×10¹⁴ cations/cm²", "family": "thinner and thicker dipole layers between amorphous silica and largely crystalline hafnia", "design": {"dopant": "La", "codopant": "Lu", "share": 50, "cations": 12}, "added_cations_1e14_per_cm2": {"La": 5.44, "Lu": 5.44}, "method": "Learned potentials made this structure. NEP89 quenched the two films, and PET-MAD relaxed them, and then, with every mass set to 25 u, melted the middle of the stack at 5000 K, held it at 3200 K for 4.5 ps, cooled it to 1400 K in 9 ps and then to 100 K, and relaxed it. r²SCAN at 500 eV (PAW, Γ point, dipole correction) then relaxed it for up to 12 steps, towards 0.12 eV/Å. Atoms tagged 0 stayed where the potentials put them, and those tagged 2 moved as one body. The undoped stacks' and crystalline oxides' values were calculated beforehand in the DFT code, with the same PAW files. A threshold shift is the vacuum step of a blank, which is the same stack with a layer of HfO₂, less this stack's. The blank's layer has as many cations as this one. What HSE06 adds to the blank is taken from a blank with eight. No cell was tested for whether bonds still join the silica to the hafnia.", "check_against_measurements": "At this dose the method failed its check. With La, Al and Y, mean shifts from the blank were 0.37 V off, where predicting no shift gives 0.29, though the three came out in the measured order. From the stack with no layer, which wasn't the check's zero, they were 0.20 V off. The measured values were interpolated or scaled from other doses, and the other elements and quantities are unchecked at this one. Measured with La alone, in other stacks: −55 mV for each 10¹⁴/cm² (Suarez-Segovia et al., IEEE Electron Device Letters), and −0.35 V from a cap of unknown dose (Sato et al., VLSI Symposium 2008). No measured shift was compared for Lu.", "limits": "There is no silicon channel, gate metal or fixed charge, and the layer was put at the interface by hand. The potentials have no explicit long-range electrostatics. PET-MAD's energies favour large dipoles more than r²SCAN's do, so it probably exaggerates differences between layers. The slab's free faces can set its gap. The melt's height is fixed by an assumed volume for each oxide, which the added thickness mostly repeats.", "note": "This is one small glass. Its step scatters from glass to glass by 0.6 to 1.2 V, depending on the layer, so only the mean of many is a prediction. A state's shares are as the DFT code divides it among the atoms, and another division would give other shares.", "zero_of_the_shifts": "The blank only adds HfO₂ to HfO₂, which should shift nothing, yet its vacuum step lies 0.41 ± 0.05 V from that of the stack with no layer, for an unknown cause. So the zero of these shifts is unsure by about that much, and those from the blank were mostly more negative than the measured ones.", "threshold_shift_of_all_cells_V": {"mean": -0.626, "standard_error": 0.07, "cells": 127, "mean_from_the_stack_with_no_layer": -0.213}, "r2SCAN": {"vacuum_step_hafnia_less_silica_eV": -1.167, "slab_gap_eV": 4.257, "highest_filled_state_shares": {"O": 0.93, "Si": 0.0, "Hf": 0.06, "La": 0.0, "Lu": 0.01}, "lowest_empty_state_shares": {"O": 0.39, "Si": 0.0, "Hf": 0.61, "La": 0.0, "Lu": 0.0}, "threshold_shift_V": -0.172, "largest_force_left_eV_per_angstrom": 0.221, "dopants": {"La": {"effective_coordination_number": 5.49, "oxygen_bond_angstrom": 2.442, "share_of_its_oxygens_on_Si": 0.66, "share_of_its_oxygens_on_Hf": 0.34}, "Lu": {"effective_coordination_number": 5.74, "oxygen_bond_angstrom": 2.216, "share_of_its_oxygens_on_Si": 0.48, "share_of_its_oxygens_on_Hf": 0.55}}, "Si_O_Si_bridges": 37, "oxygens_on_one_Si": 22, "O_O_bonds": 0}, "structure_from_the_learned_potentials": {"cell_angstrom": [10.5, 10.5, 31.0], "elements": "O O O O O O O O O O Si O O Si O Si O Si Si Si O O Si O Si Si O O O O O O O O O Si Si Si Si O O O O Si Si Si Si O O O O O O Si O Si Si Si O Si Si O O O Si O O O O O O O Hf O O Hf O O O Hf Hf O Hf O Hf Hf Hf Hf O Hf O O Hf O O O Hf Hf Hf O O O O O O O O O O O O Hf Hf O Hf Hf O O O Hf O O Hf O O O O O Hf O O O O O O Hf O O Hf O O O O Hf La O O O O O O Lu Lu Lu O O O La O O O O O La O O Lu Lu Lu La La O La O", "tags": "000000101001100110010111001110000001011111110011010100101011101010111111111211222211112211212122112222211112221211221211111121212122122122112222111111111111111111111111111111", "positions_angstrom": [[5.554, 1.892, 6.459], [6.562, 4.452, 5.951], [10.26, 9.547, 7.897], [0.335, 1.472, 9.015], [4.855, 10.169, 7.824], [3.696, 0.195, 5.483], [3.51, 1.054, 15.195], [0.95, 10.071, 5.57], [0.382, 9.9, 10.613], [6.982, 8.707, 7.925], [5.445, 3.518, 6.753], [3.186, 7.15, 19.76], [3.521, 1.431, 12.582], [2.313, 3.588, 6.387], [0.058, 5.784, 8.162], [3.49, 7.332, 9.906], [2.512, 5.981, 12.87], [0.138, 5.9, 6.548], [1.889, 1.726, 8.619], [3.446, 4.297, 18.154], [4.656, 7.613, 8.729], [3.731, 8.193, 11.225], [6.28, 3.455, 17.58], [8.047, 3.756, 9.702], [2.177, 0.62, 5.943], [10.296, 10.442, 9.225], [5.784, 1.816, 14.042], [9.961, 3.984, 13.129], [7.313, 0.792, 11.694], [8.821, 9.131, 5.866], [3.919, 3.954, 6.295], [5.776, 3.847, 8.343], [0.394, 7.495, 6.198], [2.238, 0.575, 7.551], [6.264, 9.827, 5.683], [2.61, 10.155, 15.196], [7.304, 8.705, 6.311], [2.47, 2.144, 11.578], [0.615, 6.494, 9.506], [7.675, 3.687, 18.41], [8.646, 0.23, 9.549], [6.292, 5.605, 10.354], [3.547, 5.758, 10.349], [2.445, 5.259, 11.432], [7.601, 5.665, 6.393], [6.919, 4.729, 9.147], [7.559, 10.132, 10.611], [5.588, 5.924, 12.978], [7.612, 5.646, 8.016], [1.942, 7.427, 9.259], [9.173, 5.46, 5.947], [2.885, 5.58, 17.361], [2.057, 3.175, 7.934], [10.387, 9.056, 6.354], [8.276, 8.948, 11.525], [5.102, 0.3, 6.339], [6.714, 5.513, 11.902], [5.566, 8.991, 8.689], [0.984, 5.408, 10.673], [0.128, 2.572, 13.627], [4.172, 1.928, 13.992], [7.103, 7.134, 5.856], [7.206, 4.044, 12.423], [1.957, 2.213, 5.521], [9.13, 7.56, 11.479], [1.336, 4.87, 6.037], [6.129, 9.568, 10.102], [8.095, 6.414, 12.043], [2.754, 3.701, 11.639], [9.775, 7.271, 10.046], [2.659, 1.622, 10.052], [3.223, 9.613, 16.594], [6.753, 7.843, 16.156], [2.912, 1.465, 19.676], [10.267, 3.889, 19.564], [1.446, 7.077, 23.985], [1.124, 2.777, 14.818], [8.29, 4.121, 21.207], [8.446, 5.711, 25.46], [10.196, 4.412, 25.089], [4.948, 1.828, 23.988], [4.948, 5.708, 25.457], [10.082, 5.284, 21.346], [8.546, 1.175, 21.686], [1.462, 2.885, 20.223], [3.212, 7.594, 17.168], [6.694, 9.661, 25.087], [6.699, 4.415, 25.088], [1.357, 8.207, 17.989], [6.501, 0.403, 21.426], [6.694, 8.188, 23.695], [1.375, 4.259, 21.672], [1.445, 1.826, 23.989], [1.378, 6.805, 21.77], [1.445, 8.517, 25.51], [8.444, 0.459, 25.464], [1.234, 7.925, 19.997], [10.462, 0.173, 21.406], [10.194, 9.662, 25.088], [3.197, 2.938, 23.703], [10.196, 2.938, 23.701], [8.443, 8.518, 25.507], [4.949, 3.268, 25.514], [0.045, 5.636, 15.699], [9.144, 9.269, 14.719], [4.915, 6.861, 21.857], [6.727, 1.653, 19.895], [4.942, 0.459, 25.459], [10.196, 8.188, 23.698], [3.196, 8.189, 23.697], [9.46, 1.425, 13.598], [8.445, 7.076, 23.982], [3.268, 5.585, 21.356], [7.168, 9.824, 16.529], [4.945, 7.076, 23.983], [3.197, 4.412, 25.09], [1.521, 1.57, 21.898], [1.447, 5.707, 25.458], [3.976, 3.514, 14.265], [6.57, 5.33, 21.427], [10.491, 1.436, 19.898], [1.037, 10.418, 15.403], [6.734, 0.274, 18.275], [9.99, 9.136, 20.249], [8.447, 3.269, 25.514], [6.648, 6.528, 19.845], [10.193, 5.659, 23.502], [4.866, 9.615, 21.413], [8.446, 1.826, 23.989], [4.936, 1.604, 21.922], [1.445, 3.266, 25.517], [3.188, 0.41, 23.503], [4.87, 4.382, 21.354], [3.196, 5.661, 23.503], [10.192, 0.41, 23.504], [3.337, 0.415, 21.372], [4.945, 8.516, 25.511], [6.693, 0.41, 23.503], [8.653, 2.446, 19.779], [8.504, 6.728, 21.854], [1.443, 0.458, 25.462], [6.698, 5.66, 23.5], [6.699, 2.939, 23.7], [3.194, 9.664, 25.088], [9.182, 5.491, 17.461], [10.207, 7.527, 12.683], [8.426, 7.704, 17.673], [7.085, 9.486, 19.973], [2.801, 4.375, 19.642], [4.849, 10.088, 18.712], [5.063, 4.276, 18.284], [8.385, 7.78, 19.918], [3.682, 1.045, 17.672], [4.034, 7.631, 13.299], [5.236, 7.569, 17.466], [10.182, 6.5, 19.696], [5.904, 8.483, 14.445], [9.822, 9.696, 16.852], [1.799, 9.581, 21.094], [8.641, 0.994, 18.181], [5.726, 1.891, 17.416], [6.634, 4.057, 16.148], [2.739, 9.377, 13.796], [0.403, 9.807, 13.03], [0.956, 1.92, 12.218], [2.862, 3.029, 17.366], [5.137, 8.117, 19.89], [9.41, 5.95, 13.973], [6.017, 4.043, 14.211], [2.183, 4.824, 15.134], [7.282, 10.406, 13.989], [7.833, 6.313, 15.348], [8.844, 2.563, 11.256], [3.216, 7.084, 15.296]]}, "structure_after_r2SCAN": {"cell_angstrom": [10.5, 10.5, 31.0], "elements": "O O O O O O O O O O Si O O Si O Si O Si Si Si O O Si O Si Si O O O O O O O O O Si Si Si Si O O O O Si Si Si Si O O O O O O Si O Si Si Si O Si Si O O O Si O O O O O O O Hf O O Hf O O O Hf Hf O Hf O Hf Hf Hf Hf O Hf O O Hf O O O Hf Hf Hf O O O O O O O O O O O O Hf Hf O Hf Hf O O O Hf O O Hf O O O O O Hf O O O O O O Hf O O Hf O O O O Hf La O O O O O O Lu Lu Lu O O O La O O O O O La O O Lu Lu Lu La La O La O", "tags": "000000101001100110010111001110000001011111110011010100101011101010111111111211222211112211212122112222211112221211221211111121212122122122112222111111111111111111111111111111", "positions_angstrom": [[5.554, 1.892, 6.459], [6.562, 4.452, 5.951], [10.26, 9.547, 7.897], [0.335, 1.472, 9.015], [4.855, 10.169, 7.824], [3.696, 0.195, 5.483], [3.825, 0.984, 15.037], [0.95, 10.071, 5.57], [0.409, 9.876, 10.575], [6.982, 8.707, 7.925], [5.445, 3.518, 6.753], [3.652, 6.863, 19.451], [3.968, 1.619, 12.451], [2.313, 3.588, 6.387], [0.058, 5.784, 8.162], [3.467, 7.314, 9.843], [2.57, 6.027, 12.722], [0.138, 5.9, 6.548], [1.889, 1.726, 8.619], [3.773, 4.045, 17.818], [4.656, 7.613, 8.729], [3.74, 8.16, 11.156], [6.743, 3.137, 17.434], [8.054, 3.782, 9.737], [2.177, 0.62, 5.943], [10.296, 10.442, 9.225], [6.148, 1.88, 14.058], [10.272, 3.757, 12.86], [7.342, 0.858, 11.662], [8.821, 9.131, 5.866], [3.919, 3.954, 6.295], [5.776, 3.847, 8.343], [0.394, 7.495, 6.198], [2.238, 0.575, 7.551], [6.264, 9.827, 5.683], [2.931, 10.084, 15.033], [7.304, 8.705, 6.311], [2.709, 2.105, 11.558], [0.593, 6.549, 9.472], [7.912, 3.44, 18.524], [8.656, 0.252, 9.53], [6.226, 5.506, 10.376], [3.497, 5.717, 10.204], [2.424, 5.251, 11.324], [7.601, 5.665, 6.393], [6.919, 4.729, 9.147], [7.566, 10.176, 10.609], [5.627, 5.837, 12.957], [7.612, 5.646, 8.016], [1.922, 7.467, 9.215], [9.173, 5.46, 5.947], [3.149, 5.319, 17.047], [2.057, 3.175, 7.934], [10.387, 9.056, 6.354], [8.345, 9.042, 11.532], [5.102, 0.3, 6.339], [6.765, 5.511, 11.886], [5.566, 8.991, 8.689], [0.942, 5.448, 10.628], [0.369, 2.376, 13.528], [4.543, 1.978, 13.945], [7.103, 7.134, 5.856], [7.532, 4.202, 12.536], [1.957, 2.213, 5.521], [9.137, 7.627, 11.393], [1.336, 4.87, 6.037], [6.156, 9.568, 10.096], [8.029, 6.542, 11.876], [2.658, 3.696, 11.634], [9.748, 7.356, 9.94], [2.746, 1.621, 10.007], [3.597, 9.425, 16.36], [7.056, 7.647, 15.919], [3.432, 1.107, 19.489], [10.718, 3.535, 19.331], [1.979, 6.67, 23.733], [1.23, 2.705, 14.794], [8.836, 3.743, 21.084], [8.979, 5.305, 25.209], [10.729, 4.005, 24.838], [5.481, 1.421, 23.736], [5.481, 5.302, 25.206], [10.606, 4.904, 21.083], [9.077, 0.812, 21.455], [1.989, 2.548, 19.881], [3.547, 7.383, 16.972], [7.227, 9.254, 24.835], [7.232, 4.009, 24.836], [1.749, 7.998, 17.789], [7.004, -0.025, 21.215], [7.228, 7.782, 23.444], [1.905, 3.882, 21.372], [1.978, 1.42, 23.738], [1.909, 6.428, 21.525], [1.978, 8.11, 25.258], [8.977, 0.052, 25.213], [1.699, 7.578, 19.781], [10.994, -0.162, 21.145], [10.727, 9.256, 24.836], [3.73, 2.531, 23.452], [10.729, 2.532, 23.45], [8.976, 8.111, 25.256], [5.482, 2.862, 25.263], [0.094, 5.49, 15.325], [9.446, 9.129, 14.595], [5.434, 6.48, 21.588], [7.208, 1.278, 19.756], [5.476, 0.052, 25.208], [10.729, 7.781, 23.446], [3.729, 7.783, 23.446], [9.665, 1.274, 13.461], [8.978, 6.67, 23.731], [3.798, 5.228, 21.098], [7.544, 9.579, 16.378], [5.478, 6.67, 23.732], [3.73, 4.005, 24.838], [2.045, 1.219, 21.637], [1.98, 5.301, 25.207], [4.306, 3.529, 14.369], [7.104, 4.941, 21.153], [11.01, 1.081, 19.626], [1.361, 10.298, 15.296], [7.155, -0.016, 18.126], [10.458, 8.792, 20.024], [8.98, 2.863, 25.263], [7.15, 6.149, 19.567], [10.726, 5.253, 23.251], [5.375, 9.208, 21.179], [8.979, 1.419, 23.738], [5.454, 1.194, 21.689], [1.978, 2.859, 25.266], [3.721, 0.004, 23.252], [5.401, 4.008, 21.068], [3.729, 5.255, 23.252], [10.725, 0.003, 23.253], [3.852, 0.024, 21.137], [5.478, 8.11, 25.259], [7.226, 0.004, 23.252], [9.134, 2.092, 19.623], [9.012, 6.366, 21.594], [1.976, 0.051, 25.21], [7.231, 5.254, 23.248], [7.232, 2.532, 23.449], [3.727, 9.257, 24.836], [9.385, 5.076, 17.15], [10.244, 7.405, 12.539], [8.779, 7.331, 17.365], [7.577, 9.11, 19.703], [3.346, 4.138, 19.382], [5.277, 9.77, 18.521], [5.403, 4.072, 17.618], [8.887, 7.399, 19.646], [4.111, 0.767, 17.493], [4.248, 7.585, 13.177], [5.592, 7.305, 17.215], [10.682, 6.144, 19.439], [6.172, 8.424, 14.289], [10.205, 9.415, 16.717], [2.292, 9.216, 20.869], [9.047, 0.767, 17.966], [6.137, 1.613, 17.299], [7.529, 3.556, 16.08], [3.034, 9.368, 13.607], [0.654, 9.624, 12.945], [1.324, 1.631, 12.3], [3.053, 2.68, 17.374], [5.63, 7.738, 19.617], [9.427, 5.641, 13.598], [6.395, 4.157, 14.385], [2.315, 4.784, 14.806], [7.561, 10.396, 13.975], [7.775, 5.959, 15.008], [8.976, 2.489, 11.158], [3.43, 6.97, 15.095]]}, "run_times": ["melt and quench of 2 cells with the learned potential PET-MAD, 64 runs (174 atoms): 2,757 to 5,370 s each on 4 vCPUs (AMD EPYC, Intel Xeon).", "r²SCAN relaxation, 128 runs (174 atoms): 119 to 1,285 s each on 16 vCPUs (AMD EPYC, Intel Xeon).", "HSE06 single point, 3 runs (174 atoms): 583 to 1,109 s each on 16 vCPUs (AMD EPYC, Intel Xeon)."]}